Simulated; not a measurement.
{"formula": "Zr2CuSb", "space_group": "P2_1/m", "property": "Bader charges", "method": {"name": "r²SCAN, with Bader's analysis of the density", "program": "our DFT code", "known_error": "In our tests on over 100 crystals, our DFT code's and VASP's mean charges of an element differed by 0.01 e in the median, and by about 0.3 e at most, in perchlorates, where our DFT code's match a calculation with all the electrons."}, "notes": ["A Bader charge is not an oxidation state: in a salt it's usually smaller, and in an alloy it also counts how the atoms share the space.", "Our own script averages the atoms' charges, and gives any maximum of the density on a bond between two like atoms of a non-metal or metalloid to those atoms.", "Electrons between the atoms, as in an electride, count as an atom's unless the density has a maximum there.", "The values leave out spin–orbit coupling."], "values": {"mean_charges_e": {"Zr": 1.35, "Cu": -1.28, "Sb": -1.42}, "mean_basin_volumes_Å3": {"Zr": 16.5, "Cu": 19.3, "Sb": 28.3}}, "structure": {"cell": {"a": 5.622, "b": 3.892, "c": 7.893, "beta": 110.84}, "sites": [["Zr", "2e", 0.1879, 0.25, 0.437], ["Zr", "2e", 0.2149, 0.25, 0.9174], ["Cu", "2e", 0.6658, 0.25, 0.289], ["Sb", "2e", 0.6574, 0.25, 0.7847]], "relaxed_in": "r²SCAN", "starting_structure": "a calculated one from the Alexandria database"}, "ground_state": {"method": "r²SCAN", "program": "our DFT code", "energy_above_hull_meV_per_atom": 71, "magnetic_order": "none"}, "run_times": {"this_property": ["Our DFT code, r²SCAN single point with Bader charges (8 atoms, 560 k-points): 11 s on 16 vCPUs (AMD EPYC)."]}}